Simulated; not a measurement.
{"formula": "ZnInGaO4", "crystal": "ordered InGaZnO4", "space_group": "R3m", "property": "how much a point defect lowers the lattice thermal conductivity", "of": {"defect": "Fe between the atoms", "charge": 3, "unpaired_electrons": 5, "masses_amu": {"Fe": 55.8}, "1e20_per_cm3_as_percent_of_the_atoms": 0.12}, "series": ["Defects between the atoms in ordered InGaZnO4, at a charge of +3, as scatterers of heat", "Fe between the atoms in ordered InGaZnO4, at each charge, as a scatterer of heat", "Fe between the atoms in different crystals, at a charge of +3, as a scatterer of heat"], "method": {"programs": "VASP 6.6.1 for the forces, phono3py 4.13 for three-phonon scattering and the Boltzmann equation, FourPhonon 1.3 for four-phonon scattering, and our own scripts for the sum over the three lowest branches, isotope scattering (by Tamura's formula), relaxations, force constants and T-matrix", "steps": ["The defect's spin and starting structure were taken from a separate search of ours in VASP, among several structures. By that search's energies in r²SCAN, set against HSE06's band edges, this is its stable charge for Fermi levels from 0 to 2.16 eV above the valence-band top, in a gap of 3.03 eV.", "It was relaxed in r²SCAN in supercells of 63 and 175 sites, and from r²SCAN's structure in HSE06 and in PBEsol in 63, each at that method's own lattice constants, in a uniform background charge, with its spin held. Its distances and stretching constants are given for the large supercell in r²SCAN, and for the small one in the other two. ", "In each of those, force constants were calculated for the guest and its first neighbours, and for any far-moved or spin-bearing atoms and their neighbours, by moves of ±0.02 Å, with symmetry used for equivalent atoms. In r²SCAN's small supercell that was done for the nearest 19 atoms, out to about the second neighbours, and every method takes the outer ones' part from there. HSE06 and PBEsol take the change from the small supercell to the large one from r²SCAN. Further out, to about 9 Å, the change in the force constants comes from the defect's strain and the pure crystal's third-order constants.", "Each phonon's rate of scattering is the T-matrix's, which holds to all orders for one defect in an endless crystal (after Mingo and others, 2010). It's averaged over the defect's orientations, multiplied by the concentration, and added to the phonon's other rates. A rate that is given for a frequency is a weighted mean over the phonons within about 12% of it, each scaled to it as the fourth power (or within about 20% and as the square, for the pure crystal's). So near a sharp resonance it can be far from the rate at that very frequency. Mass and bonds interfere, so their separate parts don't add up to the whole. A resonance here is a frequency at which one scattering channel's phase shift rises through an odd multiple of π/2, where that channel scatters as strongly as it can. It may be sharp or very broad, and is counted only if the shift goes on by at least 0.1π before it falls back. The shifts are found with the crystal's spectrum smoothed over about 0.2% of its highest frequency, so a resonance that needs a sharper feature of that spectrum, such as a flat band's edge, isn't counted. In 200 tests on coarser grids of frequencies and wavevectors, 96% gave the same result within 3%. In the others the lowest resonance moved by up to 60%, or was found on only one grid.", "The pure crystal was relaxed in each method, at 0 K and with no thermal expansion. HSE06's was relaxed in r²SCAN with the hybrid's change in the forces and stress added, as found in a supercell of 63 atoms.", "Its harmonic force constants come from moving each atom by ±0.02 Å, in r²SCAN in a supercell of 224 atoms. HSE06's and PBEsol's are those, plus the method's own difference from r²SCAN in 63 atoms. Each supercell has one k-point, away from Γ, and a cutoff of 420 eV. The dipoles' long-range part has VASP's Born charges in PBEsol, and the electronic permittivity in r²SCAN from our DFT code. It's multiplied by 1.07 in HSE06 and 0.89 in PBEsol, as fitted to their distant force constants.", "Its third- and fourth-order constants were fitted to the forces in small, randomly shaken supercells, in r²SCAN and in PBEsol. HSE06 has no fit of its own. It takes r²SCAN's, with the third order multiplied by 0.97, the ratio of the two methods' cubic forces in one shaken supercell.", "The conductivity is the lattice's alone, with three-phonon, four-phonon and natural isotope scattering, and is a mean over directions unless one is named. Relaxation times were summed over a mesh of 4,761 wavevectors, except in the three lowest branches, which our own script summed over 6,000 distinct ones that crowd towards Γ. There the three- and four-phonon rates are interpolated, with the three-phonon ones near Γ calculated on meshes two and four times as fine. For longer waves than were calculated, both are taken to fall as the square of the frequency. What the full solution of the Boltzmann equation adds to the relaxation times' result was taken from a mesh of 729 wavevectors, and the tunnelling between branches was added."], "known_error": "This method missed our pass mark against measurements at 300 K. For 11 impurities that give few free carriers, r²SCAN's added thermal resistivity is typically off by a factor of 1.6, either way, where the mark was 1.5. The worst three are off by 2.5 to 3, and the conductivity itself typically by 22%. Of 21 pairs of their samples that differ clearly, 15 are in the right order. A twelfth impurity gave no result. No oxide or interstitial is in that check. It's much worse for dopants that give free carriers. For five in Si, 3C-SiC and GaN, the measured added resistivity is typically four times r²SCAN's, and can be far more, probably because the carriers' own scattering is left out. So these values aren't those of a crystal with that many free carriers. The change in the force constants is cut off beyond the nearest atoms, in every method alike. Against r²SCAN's own forces for a frozen sound wave, on ten dopants, that put the bonds' part of the scattering off by about 10% in the middle of the acoustic band, and by a typical factor of 1.5 (2.7 at worst) at the lowest frequencies tested, either way. Against published calculations of 12 defects, r²SCAN's added resistivity is within 40% for nine. For three shallow dopants it's about two to four times smaller than theirs, which we haven't explained."}, "results": {"r²SCAN": {"mean_conductivity_at_300_K_without_free_carriers_W_per_m_K": {"pure": 24.6, "1e17 per cm³": 24.6, "1e18 per cm³": 24.4, "1e19 per cm³": 22.6, "1e20 per cm³": 16.0, "1e21 per cm³": 7.9}, "defects_per_cm3_that_lower_it_by": {"a tenth": 1.2e+19, "half": 2.6e+20}, "with_1e20_defects_per_cm3": {"fall_at_300_K_percent": 35, "added_thermal_resistivity_at_300_K_m_K_per_kW": 22, "conductivity_at_300_K_with_part_of_the_scattering_W_per_m_K": {"the change of the bonds alone, as if the guest had no mass": 15.9}, "other_conductivities_W_per_m_K": {"across c, at 300 K": {"pure": 27.8, "with_defects": 17.4}, "along c, at 300 K": {"pure": 18.2, "with_defects": 13.2}, "at 200 K": {"pure": 43.5, "with_defects": 24.1}, "at 400 K": {"pure": 17.2, "with_defects": 12.2}, "at 600 K": {"pure": 10.6, "with_defects": 8.31}, "with boundaries that limit free paths to 20 nm, at 300 K": {"pure": 5.76, "with_defects": 4.26}, "with boundaries that limit free paths to 100 nm, at 300 K": {"pure": 10.4, "with_defects": 6.44}, "with boundaries that limit free paths to 1000 nm, at 300 K": {"pure": 17.0, "with_defects": 9.77}}, "below_which_half_of_the_heat_is_carried_by_relaxation_times_at_300_K": {"frequency_THz": {"pure": 1.7}, "free_path_nm": {"pure": 180}}, "mean_scattering_rates_of_phonons_at_300_K_per_ns": {"0.5 THz": {"by_the_defects": 0.12, "by_their_bonds_alone": 0.12, "in_the_pure_crystal": 1.8}, "1 THz": {"by_the_defects": 2.3, "by_their_bonds_alone": 2.2, "in_the_pure_crystal": 8.0}, "1.5 THz": {"by_the_defects": 20, "by_their_bonds_alone": 19, "in_the_pure_crystal": 21}, "2 THz": {"by_the_defects": 160, "by_their_bonds_alone": 160, "in_the_pure_crystal": 37}, "3 THz": {"by_the_defects": 120, "by_their_bonds_alone": 120, "in_the_pure_crystal": 130}, "4 THz": {"by_the_defects": 120, "by_their_bonds_alone": 130, "in_the_pure_crystal": 170}}}, "lowest_resonance": {"frequency_THz": 1.8}, "the_guest's_neighbours": [{"to": "1 O", "distance_Å": 1.86, "stretching_constant_eV_per_Å2": 13.2}, {"to": "2 O", "distance_Å": 1.95, "stretching_constant_eV_per_Å2": 7.1}, {"to": "1 O", "stretching_constant_eV_per_Å2": 5.1}, {"to": "1 O", "distance_Å": 2.22, "stretching_constant_eV_per_Å2": 0.6}, {"to": "1 Zn", "distance_Å": 2.54, "stretching_constant_eV_per_Å2": 5.1}], "principal_stiffnesses_against_moving_that_atom_alone_eV_per_Å2": {"Fe": [12.9, 14.4, 27.7]}}, "HSE06": {"mean_conductivity_at_300_K_without_free_carriers_W_per_m_K": {"pure": 25.5, "1e17 per cm³": 25.5, "1e18 per cm³": 25.2, "1e19 per cm³": 23.2, "1e20 per cm³": 16.4, "1e21 per cm³": 8.22}, "defects_per_cm3_that_lower_it_by": {"a tenth": 1.2e+19, "half": 2.6e+20}, "with_1e20_defects_per_cm3": {"fall_at_300_K_percent": 36, "added_thermal_resistivity_at_300_K_m_K_per_kW": 22, "conductivity_at_300_K_with_part_of_the_scattering_W_per_m_K": {"the change of the bonds alone, as if the guest had no mass": 16.4}, "other_conductivities_W_per_m_K": {"across c, at 300 K": {"pure": 28.7, "with_defects": 17.8}, "along c, at 300 K": {"pure": 19.1, "with_defects": 13.7}, "at 200 K": {"pure": 44.8, "with_defects": 24.6}, "at 400 K": {"pure": 17.8, "with_defects": 12.5}, "at 600 K": {"pure": 11.0, "with_defects": 8.55}, "with boundaries that limit free paths to 20 nm, at 300 K": {"pure": 5.88, "with_defects": 4.34}, "with boundaries that limit free paths to 100 nm, at 300 K": {"pure": 10.7, "with_defects": 6.56}, "with boundaries that limit free paths to 1000 nm, at 300 K": {"pure": 17.4, "with_defects": 9.88}}, "below_which_half_of_the_heat_is_carried_by_relaxation_times_at_300_K": {"frequency_THz": {"pure": 1.7}, "free_path_nm": {"pure": 180}}, "mean_scattering_rates_of_phonons_at_300_K_per_ns": {"0.5 THz": {"by_the_defects": 0.12, "by_their_bonds_alone": 0.11, "in_the_pure_crystal": 1.7}, "1 THz": {"by_the_defects": 2.2, "by_their_bonds_alone": 2.1, "in_the_pure_crystal": 8.2}, "1.5 THz": {"by_the_defects": 19, "by_their_bonds_alone": 17, "in_the_pure_crystal": 20}, "2 THz": {"by_the_defects": 120, "by_their_bonds_alone": 130, "in_the_pure_crystal": 35}, "3 THz": {"by_the_defects": 120, "by_their_bonds_alone": 110, "in_the_pure_crystal": 120}, "4 THz": {"by_the_defects": 130, "by_their_bonds_alone": 130, "in_the_pure_crystal": 170}}}, "lowest_resonance": {"frequency_THz": 1.8}, "the_guest's_neighbours": [{"to": "1 O", "distance_Å": 1.85, "stretching_constant_eV_per_Å2": 13.7}, {"to": "1 O", "distance_Å": 1.93, "stretching_constant_eV_per_Å2": 8.3}, {"to": "1 O", "distance_Å": 1.94, "stretching_constant_eV_per_Å2": 7.6}, {"to": "1 O", "distance_Å": 2.0, "stretching_constant_eV_per_Å2": 4.0}, {"to": "1 O", "distance_Å": 2.2, "stretching_constant_eV_per_Å2": 0.4}, {"to": "1 Zn", "distance_Å": 2.55, "stretching_constant_eV_per_Å2": 5.4}], "principal_stiffnesses_against_moving_that_atom_alone_eV_per_Å2": {"Fe": [13.0, 16.0, 29.1]}}, "PBEsol": {"mean_conductivity_at_300_K_without_free_carriers_W_per_m_K": {"pure": 23.3, "1e17 per cm³": 23.3, "1e18 per cm³": 23.1, "1e19 per cm³": 21.4, "1e20 per cm³": 15.3, "1e21 per cm³": 7.74}, "defects_per_cm3_that_lower_it_by": {"a tenth": 1.3e+19, "half": 2.8e+20}, "with_1e20_defects_per_cm3": {"fall_at_300_K_percent": 34, "added_thermal_resistivity_at_300_K_m_K_per_kW": 22, "conductivity_at_300_K_with_part_of_the_scattering_W_per_m_K": {"the change of the bonds alone, as if the guest had no mass": 15.3}, "other_conductivities_W_per_m_K": {"across c, at 300 K": {"pure": 26.2, "with_defects": 16.6}, "along c, at 300 K": {"pure": 17.5, "with_defects": 12.8}, "at 200 K": {"pure": 41.0, "with_defects": 23.2}, "at 400 K": {"pure": 16.3, "with_defects": 11.7}, "at 600 K": {"pure": 10.2, "with_defects": 8.04}, "with boundaries that limit free paths to 20 nm, at 300 K": {"pure": 5.48, "with_defects": 4.07}, "with boundaries that limit free paths to 100 nm, at 300 K": {"pure": 9.81, "with_defects": 6.15}, "with boundaries that limit free paths to 1000 nm, at 300 K": {"pure": 16.0, "with_defects": 9.39}}, "below_which_half_of_the_heat_is_carried_by_relaxation_times_at_300_K": {"frequency_THz": {"pure": 1.6}, "free_path_nm": {"pure": 190}}, "mean_scattering_rates_of_phonons_at_300_K_per_ns": {"0.5 THz": {"by_the_defects": 0.13, "by_their_bonds_alone": 0.12, "in_the_pure_crystal": 1.9}, "1 THz": {"by_the_defects": 2.4, "by_their_bonds_alone": 2.3, "in_the_pure_crystal": 8.4}, "1.5 THz": {"by_the_defects": 23, "by_their_bonds_alone": 21, "in_the_pure_crystal": 22}, "2 THz": {"by_the_defects": 160, "by_their_bonds_alone": 170, "in_the_pure_crystal": 40}, "3 THz": {"by_the_defects": 130, "by_their_bonds_alone": 120, "in_the_pure_crystal": 120}, "4 THz": {"by_the_defects": 110, "by_their_bonds_alone": 120, "in_the_pure_crystal": 190}}}, "lowest_resonance": {"frequency_THz": 1.8}, "the_guest's_neighbours": [{"to": "1 O", "distance_Å": 1.85, "stretching_constant_eV_per_Å2": 12.6}, {"to": "1 O", "distance_Å": 1.94, "stretching_constant_eV_per_Å2": 7.1}, {"to": "1 O", "distance_Å": 1.96, "stretching_constant_eV_per_Å2": 6.4}, {"to": "1 O"}, {"to": "1 O", "distance_Å": 2.23, "stretching_constant_eV_per_Å2": 0.6}, {"to": "1 Zn", "distance_Å": 2.51, "stretching_constant_eV_per_Å2": 5.1}], "principal_stiffnesses_against_moving_that_atom_alone_eV_per_Å2": {"Fe": [12.0, 12.7, 25.3]}}}, "structure": {"host": {"cell_in_Å": {"r²SCAN": {"a": 3.317, "c": 25.809}, "HSE06": {"a": 3.313, "c": 25.837}, "PBEsol": {"a": 3.317, "c": 25.791}}, "sites_in_r²SCAN": [["Zn", "3a", 0.0, 0.0, -0.0004], ["In", "3a", 0.0, 0.0, 0.2153], ["Ga", "3a", 0.0, 0.0, 0.4313], ["O", "3a", 0.0, 0.0, 0.0973], ["O", "3a", 0.0, 0.0, 0.3548], ["O", "3a", 0.0, 0.0, 0.507], ["O", "3a", 0.0, 0.0, 0.9232]], "starting_structure": "a calculated one from the Materials Project"}, "the_guest's_place_in_r²SCAN_as_fractions_of_the_cell": [0.026, 0.05, 0.006], "nearby_atoms_in_r²SCAN_in_Å_from_the_guest_with_x_along_a_and_y_in_the_plane_of_a_and_b": [["Fe", 0.0, 0.0, 0.0], ["O", 0.0, 1.82, 0.37], ["O", 1.59, -1.08, 0.33], ["O", -1.59, -1.09, 0.33], ["O", 0.0, -0.32, -1.95], ["O", 0.0, -0.12, 2.21], ["Zn", -0.01, -2.24, -1.19], ["Ga", 0.0, 1.82, 2.44], ["Ga", 1.67, -1.1, 2.42], ["Ga", -1.67, -1.1, 2.42], ["Zn", 1.71, 2.79, -0.18], ["Zn", -1.71, 2.79, -0.18], ["Zn", 3.36, -0.12, -0.2], ["Zn", -3.36, -0.13, -0.2]]}, "notes": {"on all the methods": ["These values are for this defect alone, spread at random, with no clusters or precipitates. The higher concentrations may be far more than the crystal can dissolve.", "A charged defect comes with free carriers or with other defects that balance its charge, and their own scattering is left out, as is any heat that carriers conduct. For a shallow dopant, the free carriers can scatter more than the dopant does.", "The charge's pull on the ions is included only within the supercell. In 16 tests in r²SCAN, carrying it on to 11 Å by Coulomb's law typically raised the added resistivity by about 10% (from −4 to +21%), so it's probably a little low here, unless other charges screen that pull. The rates at the lowest frequencies typically rose by half, and at most nearly threefold, while some others fell. In 56 more tests it moved the lowest resonance by over 10% in about a tenth, and at most by a factor of two.", "Scattering by the defect's spin, or by its hopping between equivalent distortions, is left out.", "Spin–orbit coupling is left out.", "In r²SCAN, the added resistivity at 1e20 per cm³ changes by 0.26% without the finest mesh of wavevectors, by relaxation times, and by 3.9% if the second neighbours' own force constants come from the strain alone.", "The real material's atoms are disordered, which scatters phonons strongly. This ordered model conducts much better, so a defect lowers its conductivity by a larger share.", "The pure crystal's own force constants and scattering rates were calculated once beforehand, in 1,491 core-hours, which the runs below leave out.", "VASP prints its BRMIX warning once in a charged cell's first, rough run, since that starts from neutral atoms' density. That one is harmless."]}, "run_times": ["r²SCAN relaxation in VASP, 3 runs (64 atoms): 769 to 1,624 s each on 16 vCPUs (AMD EPYC).", "r²SCAN force constants in VASP, 10 runs (64 atoms): 1,568 to 3,928 s each on 16 vCPUs (AMD EPYC, Intel Xeon).", "the change in the force constants, and the supercell's stability, 8 runs: 1 to 2 s each on 4 vCPUs (Intel Xeon).", "r²SCAN relaxation in VASP, 4 runs (176 atoms): 1,749 to 3,172 s each on 32 vCPUs (Intel Xeon).", "r²SCAN force constants in VASP, 10 runs (176 atoms): 3,787 to 8,884 s each on 32 vCPUs (AMD EPYC, Intel Xeon).", "the change in the force constants, matched between the supercells, 3 runs: 2 s each on 4 vCPUs (Intel Xeon).", "the T-matrix, and the Boltzmann equation in phono3py, 3 runs: 209 to 272 s each on 16 vCPUs (AMD EPYC, Intel Xeon).", "the scattering's phase shifts, for any resonances, 3 runs: 64 to 65 s each on 16 vCPUs (AMD EPYC).", "HSE06 relaxation in VASP, 2 runs (64 atoms): 979 to 1,779 s each on 32 vCPUs (Intel Xeon).", "HSE06 single point, with the orbitals' phases, in VASP (64 atoms): 710 s on 32 vCPUs (Intel Xeon).", "HSE06 force constants in VASP, 10 runs (64 atoms): 1,899 to 3,035 s each on 32 vCPUs (AMD EPYC, Intel Xeon).", "PBEsol relaxation in VASP (64 atoms): 632 s on 16 vCPUs (Intel Xeon).", "PBEsol force constants in VASP, 2 runs (64 atoms): 2,714 to 2,788 s each on 16 vCPUs (AMD EPYC, Intel Xeon)."]}